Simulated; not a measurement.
{"series": "Ru(cyclo[CH2CHCHCHCHCH])(cymene)* (cymene is p-cymene, C10H14), on the clean faces of conductors", "what_changes": "the face", "about": "These values are gathered from the members' own records, and the series may have further members that aren't given here. A pair of members is compared in the methods that have both. The methods disagree on it if two put it in opposite orders, each by more than any stated margin, and it's otherwise too close to tell if one is within that margin. Signs are counted likewise. A percentage is null where the mean size is within the margin. Agreement between methods doesn't show that they're right.", "quantities": [{"quantity": "the energy of Ru(solid) + 16 CH4(g) → Ru(cyclo[CH2CHCHCHCHCH])(cymene)* + 21.5 H2(g), in eV", "methods_and_checks": ["Plane-wave PAW DFT. rev-vdW-DF2 made the structures and vibrations, from starts that learned potentials proposed, and r²SCAN+rVV10, optB88-vdW and RPBE are single points on those structures. optB88-vdW is close kin to rev-vdW-DF2, so their agreement shows little, and RPBE has no dispersion, so it binds large fragments too weakly. A star marks what is adsorbed. Each fragment is alone in its cell on a clean face, where a film that grows is crowded and rough. Energies are electronic, with no zero-point energy unless they say so. Against 9 binding energies of H, O and small molecules on Ru, Rh and Ir, derived from measurements, the mean absolute error was 0.33 eV (29% of the mean size) in rev-vdW-DF2, 0.49 (43%) in r²SCAN+rVV10, 0.33 (29%) in optB88-vdW and 0.29 (25%) in RPBE. In rev-vdW-DF2, all of them were too strong. RPBE's error is mostly that of NH₃ and two alkanes, which it binds too weakly or not at all. In rev-vdW-DF2, 7 differences between them of over 0.2 eV (0.61 on average) were 25% off, and 100% had the right sign. So rev-vdW-DF2 missed our pass mark (0.2 eV and 25%, with differences under 50% off and 85% right in sign). Trends between faces are barely tested. No measured case had a halogen, a precursor or a large ligand, or was on Mo or a compound. In all 26 whole reactions that were checked against tabulated enthalpies (of metal halides, carbonyls and RuO₄), all four methods put the way from the gaseous precursor to the film too far uphill, by a mean 1.6 to 1.9 eV a molecule (47% to 57% of the mean size). Their spread doesn't show this error, and how it's shared among the steps is unknown."], "members": [{"member": "Ru(0001)", "note": "It has a ring that lies on the slab, and holds its Ru by only one carbon, so it's well on the way to splitting.", "rev-vdW-DF2": 12.11, "r²SCAN+rVV10": 13.4, "optB88-vdW": 12.34, "RPBE": 18.64}, {"member": "Ru(10-11)", "note": "It has a ring that lies on the slab, and holds its Ru by only one carbon, so it's well on the way to splitting.", "rev-vdW-DF2": 11.05, "r²SCAN+rVV10": 12.3, "optB88-vdW": 11.33, "RPBE": 17.53}, {"member": "Ru(10-15)", "note": "It has a ring that lies on the slab, and holds its Ru by only one carbon, so it's well on the way to splitting.", "rev-vdW-DF2": 10.28, "r²SCAN+rVV10": 11.58, "optB88-vdW": 10.39, "RPBE": 16.26}], "agreement": {"margin": 0.05, "all methods but RPBE": {"on_each_member's_sign": {"agree": 3, "disagree": 0}, "on_each_pair's_order": {"agree": 3, "disagree": 0}}, "all methods": {"on_each_member's_sign": {"agree": 3, "disagree": 0}, "on_each_pair's_order": {"agree": 3, "disagree": 0}}, "r²SCAN+rVV10 against rev-vdW-DF2": {"on_each_member's_sign": {"agree": 3, "disagree": 0}, "on_each_pair's_order": {"agree": 3, "disagree": 0}, "mean_difference": 1.28, "mean_absolute_difference_as_percent_of_the_mean_size": 11.5, "mean_absolute_difference_in_changes_between_members_as_percent_of_their_mean_size": 2.7}, "optB88-vdW against rev-vdW-DF2": {"on_each_member's_sign": {"agree": 3, "disagree": 0}, "on_each_pair's_order": {"agree": 3, "disagree": 0}, "mean_difference": 0.207, "mean_absolute_difference_as_percent_of_the_mean_size": 1.9, "mean_absolute_difference_in_changes_between_members_as_percent_of_their_mean_size": 9.3}, "RPBE against rev-vdW-DF2": {"on_each_member's_sign": {"agree": 3, "disagree": 0}, "on_each_pair's_order": {"agree": 3, "disagree": 0}, "mean_difference": 6.33, "mean_absolute_difference_as_percent_of_the_mean_size": 56.8, "mean_absolute_difference_in_changes_between_members_as_percent_of_their_mean_size": 30.1}}}]}